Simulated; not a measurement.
{"formula": "NbTeS4", "space_group": "P-1", "property": "electric field gradients and quadrupole couplings", "method": {"name": "r²SCAN+rVV10", "program": "dft", "known_error": "In our tests on 74 crystals, 83 quadrupole couplings of various elements lay typically 10% from the measured ones, and within 25% four times in five, though small ones can be far off."}, "notes": ["The gradients are for atoms at rest. Vzz is the tensor's principal value of largest size. A coupling is the size of eQVzz/h, for the isotope's tabulated quadrupole moment Q (Stone, IAEA, INDC(NDS)-0833, 2021). A site's number counts its element's sites in the structure's order.", "Spin–orbit coupling is left out, which can move the gradients at and beside Te. In our tests it moved some heavy elements' by next to nothing, and Bi's in Bi₂Se₃ by over half."], "caution": "The crystal's structure or ground state is in some doubt; see the notes after the results.", "structure": {"cell": {"a": 6.283, "b": 6.405, "c": 8.461, "alpha": 103.22, "beta": 116.81, "gamma": 95.66}, "sites": [["Nb", "2i", 0.2224, 0.4994, 0.5], ["Te", "2i", 0.305, 0.8203, 0.956], ["S", "2i", 0.1452, 0.4172, 0.7544], ["S", "2i", 0.1206, 0.8481, 0.6401], ["S", "2i", 0.3284, 0.4001, 0.2348], ["S", "2i", 0.4524, 0.7266, 0.3848]], "relaxed_in": "r²SCAN+rVV10", "starting_structure": "a calculated one from the Alexandria database"}, "values": {"sites": {"Nb": {"Vzz_1e21_V_per_m2": -8.02, "asymmetry": 0.05, "Vzz_axis": "along a (towards a neighbouring Nb)", "isotope": "93Nb", "quadrupole_coupling_size_MHz": 62.0, "highest_NQR_line_MHz": 10.3}, "Te": {"Vzz_1e21_V_per_m2": -80.2, "asymmetry": 0.1}, "S1": {"Vzz_1e21_V_per_m2": 13.4, "asymmetry": 0.17, "isotope": "33S", "quadrupole_coupling_size_MHz": 22.4, "highest_NQR_line_MHz": 11.3}, "S2": {"Vzz_1e21_V_per_m2": 16.3, "asymmetry": 0.02, "isotope": "33S", "quadrupole_coupling_size_MHz": 27.3, "highest_NQR_line_MHz": 13.7}, "S3": {"Vzz_1e21_V_per_m2": 20.5, "asymmetry": 0.14, "isotope": "33S", "quadrupole_coupling_size_MHz": 34.4, "highest_NQR_line_MHz": 17.3}, "S4": {"Vzz_1e21_V_per_m2": 20.1, "asymmetry": 0.06, "isotope": "33S", "quadrupole_coupling_size_MHz": 33.8, "highest_NQR_line_MHz": 16.9}}}, "ground_state": {"method": "r²SCAN+rVV10", "program": "dft", "energy_above_hull_meV_per_atom": 80, "magnetic_order": "none"}, "notes_on_the_results": {"notes": ["By Löwdin's projections, Nb's d orbitals hold 4.03 electrons, and dxy + dx²−y² − (dxz + dyz)/2 − dz² is −0.40, with z along the axis of Vzz. These counts move charge from anions to cations, so they compare only between sites with like neighbours, and to about 0.03 electron. A positive imbalance makes Vzz more positive, but uneven p orbitals, which aren't counted, often outweigh it.", "The remaining notes are on the crystal's structure and ground state.", "The crystal's relaxation moved far from the starting structure.", "In r²SCAN+rVV10, a gap as narrow as this crystal's is often half the real one, or less."]}, "run_times": {"this_property": ["r²SCAN+rVV10 single point with electric field gradients (12 atoms, 144 k-points): 12 s on 16 vCPUs (AMD EPYC).", "r²SCAN+rVV10 single point (12 atoms, 144 k-points): 14 s on 16 vCPUs (AMD EPYC).", "Together these used 6.9 vCPU-minutes."]}}